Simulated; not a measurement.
{"formula": "ScNiPdAu", "space_group": "I-4m2", "property": "optical response and colour of a metal", "method": {"name": "r²SCAN", "program": "dft", "known_error": "In our tests on 21 metals, its reflectance near 633 nm missed the measured one by 4 percentage points in the median, but by 19 to 28 in copper, TiN and AuAl₂, and in an earlier test by 38 in VN."}, "notes": ["The spectrum is that of independent particles, without local fields or spin–orbit coupling. The free electrons' damping isn't calculated, but taken as 0.1 eV. The transitions between bands are smeared by 0.1 eV, and their lifetimes, which would smooth peaks and dips, are left out.", "A reflectance is a flat surface's at normal incidence, and the colour is that of its mirror reflection in daylight. They and ε are means over polarisations. The film is free-standing and has that mean ε, and the sunlight is AM1.5G. The sphere is far smaller than the wavelength, and a value for a range is a mean over photon energy. The dip is the lowest clear local minimum from 390 to 750 nm, and its place is only rough.", "r²SCAN puts the filled d bands of Au too high, so any transitions from them begin too low, in a true metal by some tenths of an eV.", "The lowest plasmon is taken as the first energy at which ε₁ rises through zero with an ε₂ under 2, or under 5 if that zero is sharp. The strongest peak of energy loss can lie far higher. Over 8 eV ε₁ often grazes zero, so the plasmon can be many eV wide, and another zero could have counted. Its energy hasn't been tested against measurement."], "values": {"unscreened_plasma_energy_of_free_electrons_eV": 4.36, "least_unscreened_plasma_energy_over_polarisations_eV": 3.63, "polarisation_of_plasmon_and_onset": "along c", "lowest_plasmon_eV": 11.0, "interband_onset_eV": null, "reflectance_percent": {"450 nm": 48, "550 nm": 55, "633 nm": 56, "650 nm": 57}, "permittivity_at_633_nm": {"ε1": 0.39, "ε2": 23}, "dip_in_reflectance": {"wavelength_nm": 420, "reflectance_percent": 45}, "interband_ε2": {"0.5 eV": 8.8, "0.75 eV": 21, "1 eV": 27, "1.25 eV": 27, "1.5 eV": 31, "2 eV": 23, "3 eV": 15, "5 eV": 7.0}, "colour_CIELAB": {"L*": 79, "a*": -2, "b*": 7, "C*": 8}, "sunlight_absorbed_by_an_opaque_piece_percent": 44, "daylight_through_a_10_nm_film_percent": 22, "width_of_hyperbolic_range_eV": 0.0, "absorption_of_a_small_sphere_in_water_um2_per_um3": {"400 to 700 nm": 15, "700 to 1350 nm": 3.9}, "mean_interband_ε2_from_800_to_2500_nm": 24}, "structure": {"cell": {"a": 4.008, "c": 7.672}, "sites": [["Sc", "2a", 0, 0, 0], ["Ni", "2c", 0, 0.5, 0.25], ["Pd", "2d", 0, 0.5, 0.75], ["Au", "2b", 0, 0, 0.5]], "relaxed_in": "r²SCAN", "starting_structure": "a calculated one from the Alexandria database"}, "ground_state": {"method": "r²SCAN", "program": "dft", "energy_above_hull_meV_per_atom": 110, "magnetic_order": "none"}, "notes_on_the_results": {"notes": ["The free electrons' plasma energy is 4.36 eV (3.6 across c and 5.5 along c). The plasmon is given for light polarised along c, where the crystal conducts best. That polarisation's ε₁ first rises through zero at 2.06 eV, but with an ε₂ of 15 that is too damped to count as a plasmon. The lowest zero that is sharp, or has little loss, is the plasmon at 11.00 eV.", "Up to 8 eV, the mean ε₂ of the transitions between bands has local peaks of 31 at 1.5 eV and 18 at 3.9 eV. For light polarised along c, the ε₂ of the transitions between bands is already over 1 at 0.3 eV, the lowest energy that is looked at, so no onset is given. A clear window, in which it stays under 1 just above the plasmon, is looked for only where the plasmon lies under 5 eV.", "At 633 nm, by axis, ε is 1.9 + 27i across c and −2.6 + 15i along c. Depending on the polarisation, it reflects 58% across c and 53% along c, a contrast of 5 points.", "The absorption of a small sphere of it in water has no strong, clear peak between 0.5 and 5 eV, but rises to 75 μm² per μm³ by 5 eV. The sphere's plasmon needs ε₁ near −3.5 and a small ε₂.", "From 0.58 eV to 2.06 eV, ε₁ is negative for one polarisation and positive for another, and that is the widest of several such stretches. But to count as hyperbolic it has to be larger in size than ε₂ in both, and no such range is 0.05 eV wide. Within that stretch it comes nearest at 0.67 eV, where ε is 9.5 + 17i across c and −20 + 37i along c."]}, "run_times": {"this_property": ["r²SCAN single point with independent-particle optics (4 atoms, 972 k-points, 486-point k-mesh for the optics, 69 bands, k·p interpolation between the k-points): 64 s on 4 vCPUs (Intel Xeon)."]}}